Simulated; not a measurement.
{"formula": "Cu2SeS3", "space_group": "Pm", "property": "relaxed structure and formation energy", "method": {"name": "r²SCAN", "program": "dft", "known_error": "On compounds other than oxides and halides in our tests, it missed measured formation enthalpies by 0.06 eV per atom and volumes by 1.6% on average. Its competing phases and elements may have used one too. Put on one zero, their energies agreed within 0.13 meV per atom in nine of ten, but about one magnetic run in fifty ended in another state."}, "notes": ["A learned potential took the relaxation's first steps, and DFT finished it. No distortion of lower symmetry was looked for, except any that an order of spins or orbitals brings, so the crystal may be unstable against one.", "The hull is built from a list of measured and predicted phases of these elements, in the same method. Most of those were relaxed by a learned potential and then loosely by DFT, which in a few left the potential's cell as it was.", "In our tests the cohesive energies of 22 transition metals missed by 0.4 eV per atom on average, and a compound carries its elements' errors in proportion.", "The states at the Fermi level are averaged over about 0.1 eV.", "A label such as Cu1 counts that element's sites, in the structure's order.", "The formation energy is relative to fcc Cu, trigonal Se and orthorhombic S₈."], "values": {"formation_energy_eV_per_atom": -0.161, "energy_above_hull_meV_per_atom": 34, "cohesive_energy_eV_per_atom": 3.36, "band_gap_eV": 0.0, "states_at_fermi_level_per_eV_per_atom": 0.44, "unenhanced_sommerfeld_coefficient_mJ_per_K2_per_mol_of_atoms": 1.03, "density_g_per_cm3": 4.87, "volume_Å3_per_atom": 17.19, "magnetic_order": "none", "dimensions_of_bonding": 3, "is_polar": true, "nearest_neighbours_Å": {"S–S": 2.03, "Se–S": 2.18, "Cu–S": 2.39}, "neighbours": {"Cu1": "5 S (1 at 2.39, 2 at 2.47 and 2 at 2.49 Å) and 1 Se at 2.52 Å [CuS₅Se octahedron, angles 86 to 95°]", "Cu2": "4 S (2 at 2.40, 1 at 2.44 and 1 at 2.56 Å) and 2 Se at 2.53 Å [CuS₄Se₂ octahedron, angles 85 to 99°]", "Se": "1 S at 2.18 Å and 3 Cu (1 at 2.52 and 2 at 2.53 Å)", "S1": "1 Se at 2.18 Å and 3 Cu (1 at 2.39 and 2 at 2.40 Å)", "S2": "1 S at 2.03 Å and 3 Cu (2 at 2.47 and 1 at 2.56 Å)", "S3": "1 S at 2.03 Å and 3 Cu (1 at 2.44 and 2 at 2.49 Å)"}, "shortest_distances_of_other_pairs_Å": {"Cu–Cu": 3.64}, "lowest_mixture_of_other_formulas": [{"formula": "CuS", "space_group": "R-3m", "share_of_atoms": 0.667, "formation_energy_eV_per_atom": -0.293, "structure_is_from": "our own calculations"}, {"formula": "S", "share_of_atoms": 0.167}, {"formula": "Se", "share_of_atoms": 0.167}], "energy_above_that_mixture_meV_per_atom": 34}, "structure": {"cell": {"a": 4.782, "b": 3.636, "c": 5.931, "beta": 90.17}, "sites": [["Cu", "1a", 0, 0, 0], ["Cu", "1b", 0.4755, 0.5, 0.4768], ["Se", "1a", 0.8107, 0, 0.6022], ["S", "1a", 0.1716, 0, 0.379], ["S", "1b", 0.3205, 0.5, 0.8894], ["S", "1b", 0.6631, 0.5, 0.0938]], "relaxed_in": "r²SCAN", "before_relaxation": {"source": "a calculated one from the Open Quantum Materials Database", "space_group": "Pm", "cell": {"a": 4.777, "b": 3.636, "c": 5.945, "beta": 90.22}, "sites": [["Cu", "1a", 0, 0, 0], ["Cu", "1b", 0.476, 0.5, 0.4771], ["Se", "1a", 0.8101, 0, 0.602], ["S", "1a", 0.1746, 0, 0.3789], ["S", "1b", 0.3209, 0.5, 0.8884], ["S", "1b", 0.666, 0.5, 0.0921]]}}, "notes_on_the_results": {"notes": ["Through its 5 S, Cu1 shares edges with 2 Cu, and corners with 6 Cu (Cu–S–Cu 116 to 117°). Through its 4 S, Cu2 shares corners with 8 Cu (Cu–S–Cu 99 to 117°). That count leaves out Se.", "The CuS in the mixture lies 8 meV per atom below a measured form, which is in space group P6_3/mmc (COD 9009723).", "Learned potentials relaxed some other structures of this formula and put them higher, and DFT didn't calculate them. The nearest is in space group Cc, and is estimated to lie about 70 meV per atom higher.", "The relaxed crystal is itself among the listed phases, one from OQMD.", "No lower state came from starting with parallel or opposed spins."]}, "run_times": {"relaxation_and_ground_state": ["The learned potential PET-MAD, first guess at the structure, which DFT may not use (6 atoms): 17 s on 4 vCPUs (AMD EPYC).", "r²SCAN single point, 8 runs (6 atoms): from 12 s (300 k-points, light settings) to 34 s (288 k-points, spin-polarised, light settings) on 4 vCPUs (AMD EPYC), summing to 3.0 min.", "r²SCAN single point, 4 runs (12 atoms, spin-polarised, light settings): from 12 s to 15 s (both of those: 150 k-points) on 16 vCPUs (AMD EPYC), summing to 54 s.", "r²SCAN relaxation (6 atoms, 360 k-points, 6 steps): 12 s on 16 vCPUs (AMD EPYC).", "r²SCAN single point with band energies (6 atoms, 420 k-points, bands at 534 k-points): 12 s on 16 vCPUs (AMD EPYC).", "Together these used 34 vCPU-minutes."]}}